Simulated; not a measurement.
{"formula": "Na4WO2N2", "space_group": "P-1", "property": "relaxed structure and formation energy", "method": {"name": "r²SCAN", "program": "dft", "known_error": "On compounds other than oxides and halides in our tests, it missed measured formation enthalpies by 0.06 eV per atom and volumes by 1.6% on average. Its competing phases and elements may have used any of our builds. Put on one zero, their energies agreed within 0.13 meV per atom in nine of ten, but about one magnetic run in fifty ended in another state."}, "notes": ["A learned potential took the relaxation's first steps, and DFT finished it. No distortion of lower symmetry was looked for, except any that an order of spins or orbitals brings, so the crystal may be unstable against one.", "The values with spin–orbit coupling rest on a further run, with no atom moved. All the others leave it out.", "The hull is built from a list of measured and predicted phases of these elements, in the same method. Most of those were relaxed by a learned potential and then loosely by DFT, which in a few left the potential's cell as it was.", "In our tests the cohesive energies of 22 transition metals missed by 0.4 eV per atom on average, and a compound carries its elements' errors in proportion.", "A label such as Na1 counts that element's sites, in the structure's order.", "The formation energy is relative to bcc Na, bcc W, O₂ molecules and N₂ molecules.", "Our list of phases has no other structure of this formula, so none was compared.", "The gap in r²SCAN is typically 20 to 30% too narrow, by our tests."], "values": {"formation_energy_eV_per_atom": -1.305, "energy_above_hull_meV_per_atom": 0, "cohesive_energy_eV_per_atom": 4.36, "band_gap_eV": 2.5, "gap_is_direct": false, "least_direct_gap_eV": 2.56, "density_g_per_cm3": 4.13, "volume_Å3_per_atom": 15.01, "magnetic_order": "none", "formation_energy_with_spin_orbit_eV_per_atom": -1.299, "band_gap_with_spin_orbit_eV": 2.49, "least_direct_gap_with_spin_orbit_eV": 2.56, "dimensions_of_bonding": 3, "is_polar": false, "nearest_neighbours_Å": {"W–N": 1.81, "W–O": 1.87, "Na–O": 2.29, "Na–N": 2.38}, "neighbours": {"Na1": "4 N (1 at 2.43, 1 at 2.45 and 2 at 2.51 Å) and 1 O at 2.83 Å [distorted NaN₄O square pyramid]", "Na2": "2 O at 2.32 and 2.36 Å and 2 N at 2.38 and 2.39 Å [NaO₂N₂ tetrahedron, angles 97 to 119°]", "Na3": "4 O at 2.29 to 2.40 Å [NaO₄, with angles of 83 to 127°]", "Na4": "4 N at 2.45 to 2.64 Å and 1 O at 2.47 Å", "W": "2 N at 1.81 Å and 2 O at 1.87 Å [WN₂O₂ tetrahedron]", "O1": "1 W at 1.87 Å and 5 Na (4 at 2.36 to 2.47 and 1 at 2.83 Å)", "O2": "1 W at 1.87 Å and 3 Na (1 at 2.29, 1 at 2.30 and 1 at 2.32 Å)", "N1 and N2": "1 W at 1.81 Å and 5 Na at 2.38 to 2.64 Å"}, "shortest_distances_of_other_pairs_Å": {"Na–Na": 3.0, "Na–W": 3.06}, "lowest_mixture_of_other_formulas": [{"formula": "Na5WO4N", "space_group": "Cmc2_1", "share_of_atoms": 0.611, "formation_energy_eV_per_atom": -1.719, "structure_is_from": "the Materials Project"}, {"formula": "Na3WN3", "space_group": "Cc", "share_of_atoms": 0.389, "formation_energy_eV_per_atom": -0.609, "structure_is_from": "the Materials Project"}], "energy_above_that_mixture_meV_per_atom": -17}, "structure": {"cell": {"a": 5.842, "b": 5.866, "c": 8.855, "alpha": 83.34, "beta": 71.7, "gamma": 69.67}, "sites": [["Na", "2i", 0.02, 0.2581, 0.4476], ["Na", "2i", 0.1108, 0.7216, 0.1864], ["Na", "2i", 0.2582, 0.2365, 0.0181], ["Na", "2i", 0.446, 0.2412, 0.5957], ["W", "2i", 0.341, 0.7183, 0.7654], ["O", "2i", 0.1435, 0.5126, 0.8174], ["O", "2i", 0.3484, 0.8417, 0.9485], ["N", "2i", 0.2029, 0.9611, 0.6411], ["N", "2i", 0.3426, 0.4556, 0.3528]], "relaxed_in": "r²SCAN", "before_relaxation": {"source": "a calculated one from the Alexandria database", "space_group": "P-1", "cell": {"a": 5.918, "b": 5.952, "c": 9.064, "alpha": 83.35, "beta": 71.43, "gamma": 69.72}, "sites": [["Na", "2i", 0.0205, 0.2565, 0.449], ["Na", "2i", 0.114, 0.7217, 0.1876], ["Na", "2i", 0.2588, 0.2361, 0.0154], ["Na", "2i", 0.4446, 0.2418, 0.5937], ["W", "2i", 0.3415, 0.7184, 0.765], ["O", "2i", 0.142, 0.512, 0.8185], ["O", "2i", 0.3508, 0.8412, 0.9475], ["N", "2i", 0.2014, 0.9622, 0.6416], ["N", "2i", 0.3404, 0.4575, 0.3542]]}}, "notes_on_the_results": {"notes": ["Through its 1 to 4 O and 0 to 4 N, each Na shares edges with 2 to 7 Na and 0 to 2 W, and corners with 6 to 8 Na (Na–N/O–Na 81 to 165°) and 1 to 4 W. Through its 2 O and 2 N, W shares edges with 3 Na, and corners with 12 Na.", "The relaxed crystal is itself among the listed phases, one from the Materials Project, and the Materials Project or the COD lists a sample in its space group.", "No moments survive from a start with parallel spins.", "The band gap is indirect, from the zone-boundary point k = (0.5, 0.5, 0.5) to Γ. The least direct gap lies at Γ. Here k is in the reciprocal axes of the conventional cell."]}, "run_times": {"relaxation_and_ground_state": ["The learned potential PET-MAD, first guess at the structure, which DFT may not use (18 atoms): 10 s on 4 vCPUs (AMD EPYC).", "r²SCAN single point, 2 runs (18 atoms): 12 s (32 k-points, spin-polarised) and 15 s (168 k-points) on 16 vCPUs (Intel Xeon).", "r²SCAN single point (18 atoms, 24 k-points): 13 s on 4 vCPUs (Intel Xeon).", "r²SCAN relaxation (18 atoms, 32 k-points, 5 steps): 8 s on 16 vCPUs (Intel Xeon).", "r²SCAN single point with band energies, 2 runs (18 atoms, 32 k-points): 8 s (bands at 29 k-points) and 18 s (bands at 145 k-points) on 16 vCPUs (Intel Xeon).", "r²SCAN+SOC single point with band energies (18 atoms, 24 k-points, bands at 13 k-points): 26 s on 16 vCPUs (Intel Xeon).", "Together these used 25 vCPU-minutes."]}}